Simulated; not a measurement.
{"formula": "Zr2PdGa2", "space_group": "P4/mbm", "property": "relaxed structure and formation energy", "method": {"name": "r²SCAN", "program": "dft", "known_error": "On alloys and other crystals with few anions or none in our tests, it missed measured formation enthalpies by 0.05 eV per atom and volumes by 1.5% on average. Its competing phases and elements may have used any of our builds. Put on one zero, their energies agreed within 0.13 meV per atom in nine of ten, but about one magnetic run in fifty ended in another state."}, "notes": ["A learned potential took the relaxation's first steps, and DFT finished it. No distortion of lower symmetry was looked for, except any that an order of spins or orbitals brings, so the crystal may be unstable against one.", "The hull is built from a list of measured and predicted phases of these elements, in the same method. Most of those were relaxed by a learned potential and then loosely by DFT, which in a few left the potential's cell as it was.", "In our tests the cohesive energies of 22 transition metals missed by 0.4 eV per atom on average, and a compound carries its elements' errors in proportion.", "The states at the Fermi level are averaged over about 0.1 eV.", "The formation energy is relative to ω-Zr (lower in r²SCAN than its usual form), fcc Pd (ferromagnetic in r²SCAN, unlike the real metal; the moments lower that metal by about 10 meV per Pd atom) and α-Ga.", "Our list of phases has no other structure of this formula, so none was compared."], "structure": {"cell": {"a": 6.565, "c": 4.174}, "sites": [["Zr", "4g", 0.1703, 0.6703, 0], ["Pd", "2b", 0, 0, 0.5], ["Ga", "4h", 0.3637, 0.8637, 0.5]], "relaxed_in": "r²SCAN", "before_relaxation": {"source": "a calculated one from the Alexandria database", "space_group": "P4/mbm", "cell": {"a": 6.626, "c": 4.172}, "sites": [["Zr", "4g", 0.1698, 0.6698, 0], ["Pd", "2b", 0, 0, 0.5], ["Ga", "4h", 0.3633, 0.8633, 0.5]]}}, "values": {"formation_energy_eV_per_atom": -0.766, "energy_above_hull_meV_per_atom": 12, "cohesive_energy_eV_per_atom": 5.0, "band_gap_eV": 0.0, "states_at_fermi_level_per_eV_per_atom": 0.42, "unenhanced_sommerfeld_coefficient_mJ_per_K2_per_mol_of_atoms": 1.0, "density_g_per_cm3": 7.91, "volume_Å3_per_atom": 17.99, "magnetic_order": "none", "dimensions_of_bonding": 3, "is_polar": false, "nearest_neighbours_Å": {"Ga–Ga": 2.53, "Pd–Ga": 2.55, "Zr–Ga": 2.75}, "neighbours": {"Zr": "6 Ga (2 at 2.75 and 4 at 2.91 Å), 5 Zr (1 at 3.16 and 4 at 3.45 Å) and 4 Pd at 3.21 Å", "Pd": "4 Ga at 2.55 Å and 8 Zr at 3.21 Å [cuboctahedron]", "Ga": "1 Ga at 2.53 Å, 2 Pd at 2.55 Å and 6 Zr (2 at 2.75 and 4 at 2.91 Å)"}, "lowest_mixture_of_other_formulas": [{"formula": "ZrPdGa", "space_group": "P2_1/m", "share_of_atoms": 0.6, "formation_energy_eV_per_atom": -0.814, "structure_is_by_analogy": true}, {"formula": "ZrGa", "space_group": "I4_1/amd", "share_of_atoms": 0.4, "formation_energy_eV_per_atom": -0.724, "structure_is_from": "the Materials Project"}], "energy_above_that_mixture_meV_per_atom": 12}, "notes_on_the_results": {"notes": ["The relaxed crystal is itself among the listed phases, one from Alexandria.", "No lower state came from starting with parallel or opposed spins."]}, "run_times": {"relaxation_and_ground_state": ["The learned potential PET-MAD, first guess at the structure, which DFT may not use (10 atoms): 10 s on 4 vCPUs (AMD EPYC).", "r²SCAN single point, 9 runs (10 atoms): from 8 s (180 k-points, light settings) to 32 s (180 k-points, spin-polarised, light settings) on 4 vCPUs (AMD EPYC), summing to 2.3 min.", "r²SCAN single point, 3 runs (20 atoms, 96 k-points, spin-polarised, light settings): 11 to 12 s each on 16 vCPUs (AMD EPYC), summing to 34 s.", "r²SCAN relaxation (10 atoms, 192 k-points, 5 steps): 19 s on 4 vCPUs (AMD EPYC).", "r²SCAN relaxation (10 atoms, 504 k-points, 4 steps): 11 s on 16 vCPUs (AMD EPYC).", "r²SCAN single point with band energies (10 atoms, 250 k-points, bands at 138 k-points): 10 s on 16 vCPUs (AMD EPYC).", "Together these used 26 vCPU-minutes."]}}